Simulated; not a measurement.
{"formula": "K4Mo5O15(SeO3)2·2H2O", "space_group": "C2", "property": "electric field gradients and quadrupole couplings", "method": {"name": "r²SCAN", "program": "dft", "known_error": "In our tests on 74 crystals, 83 quadrupole couplings of various elements lay typically 10% from the measured ones, and within 25% four times in five, though small ones can be far off."}, "notes": ["The gradients are for atoms at rest. Vzz is the tensor's principal value of largest size. A coupling is the size of eQVzz/h, for the isotope's tabulated quadrupole moment Q (Stone, IAEA, INDC(NDS)-0833, 2021). A site's number counts its element's sites in the structure's order.", "Our tests had no ²H. Where water or a CH₃, NH₃ or NH₄ group turns, a measured coupling is an average, and can be far smaller.", "The remaining notes are on the crystal's structure and ground state.", "In a wide-gap oxide of Ti, V, Nb, Ta, Mo or W, the gap in r²SCAN is typically 0 to 15% below the measured edge of absorption, by our tests."], "caution": "Some of these results are doubtful; see the notes after them.", "values": {"sites": {"K1": {"Vzz_1e21_V_per_m2": 1.62, "asymmetry": 0.78, "Vzz_axis": "at 90° to its shortest bond (to O)", "isotope": "39K", "quadrupole_coupling_size_MHz": 2.37, "highest_NQR_line_MHz": 1.3}, "K2": {"Vzz_1e21_V_per_m2": -2.26, "asymmetry": 0.83, "Vzz_axis": "towards a neighbouring O", "isotope": "39K", "quadrupole_coupling_size_MHz": 3.29, "highest_NQR_line_MHz": 1.83}, "K3": {"Vzz_1e21_V_per_m2": -1.4, "asymmetry": 1.0, "isotope": "39K", "quadrupole_coupling_size_MHz": 2.04, "highest_NQR_line_MHz": 1.18}, "K4": {"Vzz_1e21_V_per_m2": 1.02, "asymmetry": 0.09, "Vzz_axis": "at 80° to its shortest bond (to O)", "isotope": "39K", "quadrupole_coupling_size_MHz": 1.49, "highest_NQR_line_MHz": 0.744}, "Mo1": {"Vzz_1e21_V_per_m2": -9.51, "asymmetry": 0.86, "isotope": "95Mo", "quadrupole_coupling_size_MHz": 5.06, "highest_NQR_line_MHz": 1.37}, "Mo2": {"Vzz_1e21_V_per_m2": 7.87, "asymmetry": 0.73, "isotope": "95Mo", "quadrupole_coupling_size_MHz": 4.19, "highest_NQR_line_MHz": 1.16}, "Mo3": {"Vzz_1e21_V_per_m2": 8.14, "asymmetry": 0.11, "isotope": "95Mo", "quadrupole_coupling_size_MHz": 4.33, "highest_NQR_line_MHz": 1.3}, "Mo4": {"Vzz_1e21_V_per_m2": 8.4, "asymmetry": 0.69, "isotope": "95Mo", "quadrupole_coupling_size_MHz": 4.47, "highest_NQR_line_MHz": 1.24}, "Mo5": {"Vzz_1e21_V_per_m2": 6.15, "asymmetry": 0.39, "isotope": "95Mo", "quadrupole_coupling_size_MHz": 3.27, "highest_NQR_line_MHz": 0.955}, "Mo6": {"Vzz_1e21_V_per_m2": 7.11, "asymmetry": 0.12, "isotope": "95Mo", "quadrupole_coupling_size_MHz": 3.78, "highest_NQR_line_MHz": 1.13}, "H1": {"Vzz_1e21_V_per_m2": 3.72, "asymmetry": 0.12, "isotope": "2H", "quadrupole_coupling_size_MHz": 0.257, "highest_NQR_line_MHz": 0.201}, "H2": {"Vzz_1e21_V_per_m2": 3.76, "asymmetry": 0.13, "isotope": "2H", "quadrupole_coupling_size_MHz": 0.26, "highest_NQR_line_MHz": 0.203}, "H3": {"Vzz_1e21_V_per_m2": 3.78, "asymmetry": 0.12, "isotope": "2H", "quadrupole_coupling_size_MHz": 0.261, "highest_NQR_line_MHz": 0.204}, "H4": {"Vzz_1e21_V_per_m2": 4.15, "asymmetry": 0.11, "isotope": "2H", "quadrupole_coupling_size_MHz": 0.287, "highest_NQR_line_MHz": 0.223}, "Se1": {"Vzz_1e21_V_per_m2": -37.4, "asymmetry": 0.12}, "Se2": {"Vzz_1e21_V_per_m2": -37.2, "asymmetry": 0.08}, "O1": {"Vzz_1e21_V_per_m2": 6.15, "asymmetry": 0.42, "isotope": "17O", "quadrupole_coupling_size_MHz": 3.81, "highest_NQR_line_MHz": 1.11}, "O2": {"Vzz_1e21_V_per_m2": 6.42, "asymmetry": 0.27, "isotope": "17O", "quadrupole_coupling_size_MHz": 3.98, "highest_NQR_line_MHz": 1.18}, "O3": {"Vzz_1e21_V_per_m2": 2.49, "asymmetry": 0.52, "isotope": "17O", "quadrupole_coupling_size_MHz": 1.54, "highest_NQR_line_MHz": 0.441}, "O4": {"Vzz_1e21_V_per_m2": 3.29, "asymmetry": 0.27, "isotope": "17O", "quadrupole_coupling_size_MHz": 2.04, "highest_NQR_line_MHz": 0.603}, "O5": {"Vzz_1e21_V_per_m2": 13.6, "asymmetry": 0.39, "isotope": "17O", "quadrupole_coupling_size_MHz": 8.45, "highest_NQR_line_MHz": 2.47}, "O6": {"Vzz_1e21_V_per_m2": 13.7, "asymmetry": 0.34, "isotope": "17O", "quadrupole_coupling_size_MHz": 8.47, "highest_NQR_line_MHz": 2.48}, "O7": {"Vzz_1e21_V_per_m2": 13.9, "asymmetry": 0.22, "isotope": "17O", "quadrupole_coupling_size_MHz": 8.61, "highest_NQR_line_MHz": 2.56}, "O8": {"Vzz_1e21_V_per_m2": 13.8, "asymmetry": 0.38, "isotope": "17O", "quadrupole_coupling_size_MHz": 8.54, "highest_NQR_line_MHz": 2.49}, "O9": {"Vzz_1e21_V_per_m2": 13.6, "asymmetry": 0.4, "isotope": "17O", "quadrupole_coupling_size_MHz": 8.41, "highest_NQR_line_MHz": 2.45}, "O10": {"Vzz_1e21_V_per_m2": 13.9, "asymmetry": 0.15, "isotope": "17O", "quadrupole_coupling_size_MHz": 8.58, "highest_NQR_line_MHz": 2.56}, "O11": {"Vzz_1e21_V_per_m2": 4.6, "asymmetry": 0.65, "isotope": "17O", "quadrupole_coupling_size_MHz": 2.85, "highest_NQR_line_MHz": 0.798}, "O12": {"Vzz_1e21_V_per_m2": 4.81, "asymmetry": 0.46, "isotope": "17O", "quadrupole_coupling_size_MHz": 2.98, "highest_NQR_line_MHz": 0.86}, "O13": {"Vzz_1e21_V_per_m2": 2.97, "asymmetry": 0.53, "isotope": "17O", "quadrupole_coupling_size_MHz": 1.84, "highest_NQR_line_MHz": 0.525}, "O14": {"Vzz_1e21_V_per_m2": 3.35, "asymmetry": 0.18, "isotope": "17O", "quadrupole_coupling_size_MHz": 2.07, "highest_NQR_line_MHz": 0.618}, "O15": {"Vzz_1e21_V_per_m2": 3.5, "asymmetry": 0.13, "isotope": "17O", "quadrupole_coupling_size_MHz": 2.17, "highest_NQR_line_MHz": 0.648}, "O16": {"Vzz_1e21_V_per_m2": 2.57, "asymmetry": 0.29, "isotope": "17O", "quadrupole_coupling_size_MHz": 1.59, "highest_NQR_line_MHz": 0.469}, "O17": {"Vzz_1e21_V_per_m2": -4.38, "asymmetry": 0.97, "isotope": "17O", "quadrupole_coupling_size_MHz": 2.71, "highest_NQR_line_MHz": 0.72}, "O18": {"Vzz_1e21_V_per_m2": 4.79, "asymmetry": 0.89, "isotope": "17O", "quadrupole_coupling_size_MHz": 2.96, "highest_NQR_line_MHz": 0.797}, "O19": {"Vzz_1e21_V_per_m2": 4.01, "asymmetry": 0.1, "isotope": "17O", "quadrupole_coupling_size_MHz": 2.48, "highest_NQR_line_MHz": 0.743}, "O20": {"Vzz_1e21_V_per_m2": 3.18, "asymmetry": 0.34, "isotope": "17O", "quadrupole_coupling_size_MHz": 1.97, "highest_NQR_line_MHz": 0.578}, "O21": {"Vzz_1e21_V_per_m2": 4.59, "asymmetry": 0.19, "isotope": "17O", "quadrupole_coupling_size_MHz": 2.84, "highest_NQR_line_MHz": 0.846}, "O22": {"Vzz_1e21_V_per_m2": -14.7, "asymmetry": 0.8, "isotope": "17O", "quadrupole_coupling_size_MHz": 9.08, "highest_NQR_line_MHz": 2.48}, "O23": {"Vzz_1e21_V_per_m2": 3.86, "asymmetry": 0.36, "isotope": "17O", "quadrupole_coupling_size_MHz": 2.39, "highest_NQR_line_MHz": 0.7}, "O24": {"Vzz_1e21_V_per_m2": -14.0, "asymmetry": 0.83, "isotope": "17O", "quadrupole_coupling_size_MHz": 8.67, "highest_NQR_line_MHz": 2.36}}}, "structure": {"cell": {"a": 19.359, "b": 10.112, "c": 11.915, "beta": 108.73}, "sites": [["K", "4c", 0.0097, 0, 0.24], ["K", "4c", 0.1711, 0.1854, 0.7769], ["K", "4c", 0.1795, 0.7874, 0.9202], ["K", "4c", 0.1872, 0.2432, 0.4174], ["Mo", "2a", 0, 0.6666, 0], ["Mo", "2b", 0, 0.3662, 0.5], ["Mo", "4c", 0.1007, 0.1505, 0.0453], ["Mo", "4c", 0.101, 0.8838, 0.5623], ["Mo", "4c", 0.1476, 0.5633, 0.6295], ["Mo", "4c", 0.1492, 0.4665, 0.1103], ["H", "4c", 0.2016, 0.8063, 0.2231], ["H", "4c", 0.1693, 0.7373, 0.3745], ["H", "4c", 0.2036, 0.6109, 0.3424], ["H", "4c", 0.2211, 0.9353, 0.1705], ["Se", "4c", 0.0087, 0.3797, 0.8275], ["Se", "4c", 0.0198, 0.6511, 0.3341], ["O", "2a", 0, 0.0994, 0], ["O", "2b", 0, 0.9274, 0.5], ["O", "4c", 0.0358, 0.7711, 0.919], ["O", "4c", 0.043, 0.2618, 0.4298], ["O", "4c", 0.0565, 0.6966, 0.6308], ["O", "4c", 0.0587, 0.4906, 0.9309], ["O", "4c", 0.0585, 0.2416, 0.8568], ["O", "4c", 0.0595, 0.334, 0.1156], ["O", "4c", 0.061, 0.5409, 0.4445], ["O", "4c", 0.0715, 0.7868, 0.3757], ["O", "4c", 0.0785, 0.424, 0.6357], ["O", "4c", 0.0819, 0.6034, 0.1244], ["O", "4c", 0.1181, 0.9428, 0.7053], ["O", "4c", 0.1296, 0.0927, 0.1888], ["O", "4c", 0.1344, 0.0385, 0.9687], ["O", "4c", 0.1395, 1.0016, 0.4986], ["O", "4c", 0.1678, 0.2953, 0.0565], ["O", "4c", 0.1685, 0.7406, 0.5863], ["O", "4c", 0.1915, 0.5715, 0.779], ["O", "4c", 0.1921, 0.4509, 0.2608], ["O", "4c", 0.2056, 0.4773, 0.5745], ["O", "4c", 0.2122, 0.842, 0.1544], ["O", "4c", 0.209, 0.5573, 0.0617], ["O", "4c", 0.213, 0.7045, 0.3598]], "relaxed_in": "r²SCAN", "starting_structure": "a measured one from the Crystallography Open Database"}, "ground_state": {"method": "r²SCAN", "program": "dft", "energy_above_hull_meV_per_atom": 2, "magnetic_order": "none"}, "notes_on_the_results": {"notes": ["Where the asymmetry is near 1, Vzz's sign and axis say little."]}, "run_times": {"this_property": ["r²SCAN single point with electric field gradients (76 atoms, 48 k-points): 72 s on 16 vCPUs (AMD EPYC)."]}}